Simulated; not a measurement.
{"formula": "SrMnOS", "space_group": "Pnma", "property": "altermagnetism and spin splitting", "method": {"name": "r²SCAN", "program": "dft", "known_error": "Its classing of a given order agreed with a second analysis for all 137 antiferromagnets in our tests, so it is as sure as the calculated order and structure."}, "notes": ["The remaining notes are on the crystal's structure and ground state.", "r²SCAN can choose the wrong magnetic order, or give one to a crystal that really has none."], "caution": "The crystal's structure or ground state is in some doubt; see the notes after the results.", "values": {"is_altermagnet": false, "largest_spin_moment_within_a_sphere_μB": 3.73, "best_other_order_less_best_altermagnet_meV_per_magnetic_atom": -48}, "structure": {"cell": {"a": 6.007, "b": 3.962, "c": 13.535}, "sites": [["Sr", "4c", 0.2513, 0.25, 0.0924], ["Mn", "4c", 0.3284, 0.25, 0.8132], ["O", "4c", 0.1601, 0.25, 0.6896], ["S", "4c", 0.2548, 0.25, 0.4156]], "relaxed_in": "r²SCAN", "starting_structure": "a calculated one from the Open Quantum Materials Database"}, "ground_state": {"method": "r²SCAN", "program": "dft", "energy_above_hull_meV_per_atom": 4, "magnetic_order": "antiferromagnetic"}, "notes_on_the_results": {"notes": ["In the calculated order, spins are opposed in all of the Mn–Mn pairs at 3.46 Å and in all at 3.96 Å. The real crystal's pattern can be another.", "It isn't an altermagnet, since a translation takes one spin's atoms to the other's, which makes the two spins' bands the same at every k-point. Of the orders that were searched, the best altermagnet lies 48 meV per Mn higher. That compares the best order of each sort on the structure and k-points of the search's rougher runs, and so leaves out what each gains by relaxing.", "The remaining notes are on the crystal's structure and ground state.", "Without a U, the gap in r²SCAN of a compound with moments on an open d shell can be several times too narrow."]}}